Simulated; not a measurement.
{"formula": "C4H16Cl2CuN4O8", "space_group": "P-1", "property": "effective masses", "method": {"name": "r²SCAN+rVV10 without spin–orbit coupling or phonons, as the bare bands' conductivity masses, averaged over each edge's carriers at 300 K", "program": "The DFT code and BoltzTraP2 26.3.1"}, "notes": ["A carrier's mass is the harmonic mean over directions.", "The distance to the next band is the least at one k-point, among the states within 0.1 eV of the edge.", "A density-of-states mass is that of one band with both spins which would hold as many carriers.", "The moments are held in their order, which a real crystal may have lost at 300 K. Another order, even of nearly the same energy, can halve or double a heavy mass.", "Values are capped at 50 mₑ. A heavier mass is only rough, and the interpolation's noise can make it far too light.", "Coordinates of k are in the reciprocal axes of the conventional cell.", "The remaining notes are on the crystal's structure and ground state.", "Without a U, the gap in r²SCAN+rVV10 of a compound with moments on an open d shell can be several times too narrow.", "r²SCAN+rVV10 can choose the wrong magnetic order, or give one to a crystal that really has none."], "caution": "Some of these results are doubtful; see the notes after them.", "values": {"electron_mass_mₑ": 26, "electron_masses_by_direction_mₑ": {"at 2° from [01−1]": 11, "at 2° from [111]": "over 50", "at 23° from the normal to the bc plane": "over 50"}, "electron_density_of_states_mass_mₑ": 12, "effective_density_of_conduction_states_at_300_K_per_cm3": 1.1e+21, "conduction_bottom_at": "near k = (0.44, −0.17, 0.22)", "distance_to_the_next_conduction_band_of_its_spin_eV": 2.55, "distance_to_the_conduction_bottom_of_the_other_spin_eV": 2.57, "hole_mass_mₑ": 15, "hole_masses_by_direction_mₑ": {"along [01−1]": 5.6, "at 8° from [111]": "over 50", "at 13° from the normal to the bc plane": "over 50"}, "hole_density_of_states_mass_mₑ": 10, "effective_density_of_valence_states_at_300_K_per_cm3": 8.1e+20, "valence_top_at": "zone-boundary point k = (0, 0.5, 0.5)", "distance_to_the_next_valence_band_of_its_spin_eV": 1.21, "distance_to_the_valence_top_of_the_other_spin_eV": 0.73}, "structure": {"cell": {"a": 5.561, "b": 7.616, "c": 7.812, "alpha": 74.18, "beta": 79.67, "gamma": 75.87}, "sites": [["N", "2i", 0.0999, 0.2478, 0.9034], ["N", "2i", 0.1107, 0.9546, 0.2444], ["H", "2i", -0.0372, 0.348, 0.9468], ["H", "2i", -0.0106, 0.0455, 0.31], ["H", "2i", 0.0879, 0.7416, 0.4869], ["H", "2i", 0.1378, 0.4309, 0.6439], ["H", "2i", 0.2602, 0.2521, 0.9465], ["H", "2i", 0.2701, 0.6693, 0.2983], ["H", "2i", 0.284, 0.9807, 0.2347], ["H", "2i", 0.2957, 0.1959, 0.6607], ["Cu", "1a", 0, 0, 0], ["C", "2i", 0.0992, 0.7602, 0.3426], ["C", "2i", 0.1251, 0.2862, 0.7061], ["O", "2i", 0.2535, 0.3486, 0.2543], ["O", "2i", 0.3461, 0.5751, 0.8432], ["O", "2i", 0.3927, 0.8419, 0.6097], ["O", "2i", 0.4362, 0.839, 0.9062], ["Cl", "2i", 0.4812, 0.7244, 0.775]], "relaxed_in": "r²SCAN+rVV10", "starting_structure": "a measured one from the Crystallography Open Database"}, "ground_state": {"method": "r²SCAN+rVV10", "program": "dft", "energy_above_hull_meV_per_atom": 600, "magnetic_order": "ferromagnetic", "kind_of_order_is_decided_in_this_method": false}, "notes_on_the_results": {"notes": ["Electrons, whose edge lies at a point near k = (0.44, −0.17, 0.22): 11.2 mₑ at 2° from [01−1], 58 at 2° from [111] and 140 at 23° from the normal to the bc plane, with a harmonic mean of 26.4. Their density-of-states mass, that of one band with both spins which would hold as many carriers as all their valleys do, is 12.1 mₑ. At the edge's own wavevector, the next band of its spin lies 3.42 eV higher. Among the states within 0.1 eV of the edge, that vertical distance falls to about 2.55 eV. The other spin's edge lies about 2.57 eV higher.", "Holes, whose edge lies at the zone-boundary point k = (0, 0.5, 0.5): 5.61 mₑ along [01−1], 54 at 8° from [111] and 190 at 13° from the normal to the bc plane, with a harmonic mean of 14.9. Their density-of-states mass, that of one band with both spins which would hold as many carriers as all their valleys do, is 10.1 mₑ. At the edge's own wavevector, the next band of its spin lies 1.30 eV lower. Among the states within 0.1 eV of the edge, that vertical distance falls to about 1.21 eV. The other spin's edge lies about 0.73 eV lower.", "The gap of these bands, 1.77 eV, is well under HSE06's, 3.97, but HSE06 can overstate the gaps of such compounds, so either may be the nearer.", "The remaining notes are on the crystal's structure and ground state.", "Its volume ends 8% smaller than in the measured structure from which it began. The calculation leaves out thermal and zero-point expansion.", "The magnetic order is undecided, since the lowest states are too close to rank with confidence.", "The gap depends on the order: in r²SCAN+rVV10 and on the same k-points, another state, with opposed spins and no net moment, has a gap that is 0.05 eV wider."], "on_the_method": {"known_error": "We have no test on magnets or on crystals of molecules or on bands as narrow as its electrons' and holes', whose masses depend strongly on the functional, and whose real carriers often hop as small polarons."}}, "run_times": {"this_property": ["r²SCAN+rVV10 single point with band energies, 5 runs (35 atoms, 144 k-points, spin-polarised): from 21 s (bands at 2 k-points) to 2.1 min (bands at 98 k-points) on 16 vCPUs, summing to 4.9 min.", "BoltzTraP2, band interpolation and Boltzmann transport (35 atoms, 2 bands, 363 irreducible k-points): 3 s on 4 vCPUs (AMD EPYC).", "Together these used 79 vCPU-minutes."]}}